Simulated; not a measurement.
{"series": "on bare Ir(111): MoCl₅ loses one Cl after another, the first as it arrives from the gas", "what_changes": "the number of ligands already lost", "about": "These values are gathered from the members' own records, and the series may have further members that aren't given here. A pair of members is compared in the methods that have both. The methods disagree on it if two put it in opposite orders, each by more than any stated margin, and it's otherwise too close to tell if one is within that margin. Signs are counted likewise. A percentage is null where the mean size is within the margin. Agreement between methods doesn't show that they're right.", "quantities": [{"quantity": "the reaction energy, in eV", "methods_and_checks": [{"for": ["0"], "about": "Plane-wave PAW DFT on slabs in the DFT code, with no zero-point terms. A learned potential proposed the structures, r²SCAN+rVV10 converged them, and any other method is a single point on those. This sort of step missed our check against measurements. Against 10 barriers from the gas to the dissociation of H₂, CH₄ and NH₃ on elemental metals, derived from experiments, r²SCAN+rVV10 was off by 0.34 eV on average (55% of their mean size), and too low in 9. Of 24 differences over 0.3 eV between those cases, r²SCAN+rVV10 had the right sign in 24, and was off by 0.26 eV (35%) on average. Most of the references are for a rigid face, where ours relaxes. That of H₂ on Ru is on the way in from the gas, where ours is a later saddle. No precursor was checked. RPBE has no dispersion term, so can put a state that dispersion binds, as it does a large adsorbed molecule, far too high. The methods' agreement is therefore also counted without it."}, {"for": ["1"], "about": "Plane-wave PAW DFT on slabs in the DFT code, with no zero-point terms. A learned potential proposed the structures, r²SCAN+rVV10 converged them, and any other method is a single point on those. This sort of step hasn't been checked against measurements. Where 17 of our saddles' energies from the gas were set against experiments, mostly for small molecules on silicon and metals, r²SCAN+rVV10 was off by 0.38 eV on average (70% of their mean size), and too low in 16. On the same structures the error was 0.30 eV (55%) in rev-vdW-DF2, 0.28 eV (51%) in RPBE. RPBE has no dispersion term, so can put a state that dispersion binds, as it does a large adsorbed molecule, far too high. The methods' agreement is therefore also counted without it."}], "members": [{"member": "0", "r²SCAN+rVV10": -4.46, "rev-vdW-DF2": -3.65, "RPBE": -1.45}, {"member": "1", "r²SCAN+rVV10": 0.15, "rev-vdW-DF2": 0.02, "RPBE": 0.08}], "agreement": {"margin": 0.03, "all methods but RPBE": {"on_each_member's_sign": {"agree": 1, "disagree": 0, "too_close_to_tell": 1}, "on_each_pair's_order": {"agree": 1, "disagree": 0}}, "all methods": {"on_each_member's_sign": {"agree": 1, "disagree": 0, "too_close_to_tell": 1}, "on_each_pair's_order": {"agree": 1, "disagree": 0}}, "rev-vdW-DF2 against r²SCAN+rVV10": {"on_each_member's_sign": {"agree": 1, "disagree": 0, "too_close_to_tell": 1}, "on_each_pair's_order": {"agree": 1, "disagree": 0}, "mean_difference": 0.34, "mean_absolute_difference_as_percent_of_the_mean_size": 20.4, "mean_absolute_difference_in_changes_between_members_as_percent_of_their_mean_size": 20.4}, "RPBE against r²SCAN+rVV10": {"on_each_member's_sign": {"agree": 2, "disagree": 0}, "on_each_pair's_order": {"agree": 1, "disagree": 0}, "mean_difference": 1.47, "mean_absolute_difference_as_percent_of_the_mean_size": 66.8, "mean_absolute_difference_in_changes_between_members_as_percent_of_their_mean_size": 66.8}}}]}